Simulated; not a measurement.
{"formula": "Sc8Co2Sn", "space_group": "C2/m", "property": "Bader charges", "method": {"name": "r²SCAN, with Bader's analysis of the density", "program": "our DFT code", "known_error": "In our tests on over 100 crystals, our DFT code's and VASP's mean charges of an element differed by 0.01 e in the median, and by about 0.3 e at most, in perchlorates, where our DFT code's match a calculation with all the electrons."}, "notes": ["Sites are numbered by element in the order of the structure's list, and are given only where an element's atoms differ by 0.05 e or more.", "A Bader charge is not an oxidation state: in a salt it's usually smaller, and in an alloy it also counts how the atoms share the space.", "Our own script averages the atoms' charges, and gives any maximum of the density on a bond between two like atoms of a non-metal or metalloid to those atoms.", "Electrons between the atoms, as in an electride, count as an atom's unless the density has a maximum there.", "The values leave out spin–orbit coupling.", "The remaining notes are on the crystal's structure and ground state.", "r²SCAN puts the magnetic metals Cr, Fe and Co too low in energy beside many of their compounds, so one that has been made can seem unstable, most of all where that element is among its competing phases.", "r²SCAN can give a metal moments that are too large, or that the real one lacks, and can choose the wrong order."], "structure": {"cell": {"a": 8.218, "b": 12.309, "c": 4.792, "beta": 103.12}, "sites": [["Sc", "4g", 0, 0.2523, 0], ["Sc", "4i", 0.3881, 0, 0.2003], ["Sc", "8j", 0.1974, 0.132, 0.5756], ["Co", "4h", 0, 0.3119, 0.5], ["Sn", "2a", 0, 0, 0]], "relaxed_in": "r²SCAN", "starting_structure": "a calculated one from the Alexandria database"}, "values": {"mean_charges_e": {"Sc": 1.13, "Co": -3.26, "Sn": -2.52}, "charges_of_unlike_sites_e": {"Sc1": 1.17, "Sc2": 1.0, "Sc3": 1.17}, "mean_basin_volumes_Å3": {"Sc": 15.2, "Co": 35.1, "Sn": 44.1}}, "ground_state": {"method": "r²SCAN", "program": "our DFT code", "energy_above_hull_meV_per_atom": 85, "magnetic_order": "antiferromagnetic"}, "run_times": {"this_property": ["Our DFT code, r²SCAN single point with Bader charges (22 atoms, 192 k-points, spin-polarised): 2.8 min on 16 vCPUs (AMD EPYC)."]}}